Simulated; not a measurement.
{"material": "amorphous SiO₂/largely crystalline HfO₂ with an oxide layer of 75% Mg and 25% La", "family": "dipole layers between amorphous silica and largely crystalline hafnia", "design": {"dopant": "La", "codopant": "Mg", "share": 75}, "added_cations_1e14_per_cm2": {"La": 1.81, "Mg": 5.44}, "method": "Learned potentials made this structure. NEP89 quenched the two films, and PET-MAD relaxed them, and then, with every mass set to 25 u, melted the middle of the stack at 5000 K, held it at 3200 K for 4.5 ps, cooled it to 1400 K in 9 ps and then to 100 K, and relaxed it. r²SCAN at 500 eV (PAW, Γ point, dipole correction) then relaxed it for up to 12 steps, towards 0.12 eV/Å. Atoms tagged 0 stayed where the potentials put them, and those tagged 2 moved as one body. The undoped stacks' and crystalline oxides' values were calculated beforehand in the DFT code, with the same PAW files. A threshold shift is the vacuum step of a blank, which is the same stack with a layer of HfO₂, less this stack's.", "check_against_measurements": "This method missed its check: for six elements, differences between mean shifts were 0.32 V off, where 0.25 was allowed and predicting no change gives 0.44. That supports a large change's direction, and not its size. The other quantities are unchecked.", "limits": "There is no silicon channel, gate metal or fixed charge, and the layer was put at the interface by hand. The potentials have no explicit long-range electrostatics. PET-MAD's energies favour large dipoles more than r²SCAN's do, so it probably exaggerates differences between layers. The slab's free faces can set its gap. The melt's height is fixed by an assumed volume for each oxide, which the added thickness mostly repeats.", "note": "This is one small glass. Its step scatters from glass to glass by 0.6 to 1.2 V, depending on the layer, so only the mean of many is a prediction. A state's shares are as the DFT code divides it among the atoms, and another division would give other shares.", "zero_of_the_shifts": "The blank only adds HfO₂ to HfO₂, which should shift nothing, yet its vacuum step lies 0.26 ± 0.05 V from that of the stack with no layer, for an unknown cause. So the zero of these shifts is unsure by about that much, and those from the blank were mostly more negative than the measured ones.", "threshold_shift_of_all_cells_V": {"mean": -0.414, "standard_error": 0.083, "cells": 127, "mean_from_the_stack_with_no_layer": -0.152}, "r2SCAN": {"vacuum_step_hafnia_less_silica_eV": -0.162, "slab_gap_eV": 3.73, "highest_filled_state_shares": {"Si": 0.0, "O": 0.93, "Hf": 0.05, "La": 0.0, "Mg": 0.01}, "lowest_empty_state_shares": {"Si": 0.28, "O": 0.63, "Hf": 0.03, "La": 0.02, "Mg": 0.04}, "threshold_shift_V": -1.378, "largest_force_left_eV_per_angstrom": 0.161, "dopants": {"La": {"effective_coordination_number": 5.9, "oxygen_bond_angstrom": 2.44, "share_of_its_oxygens_on_Si": 0.62, "share_of_its_oxygens_on_Hf": 0.69}, "Mg": {"effective_coordination_number": 4.39, "oxygen_bond_angstrom": 2.037, "share_of_its_oxygens_on_Si": 0.62, "share_of_its_oxygens_on_Hf": 0.62}}, "Si_O_Si_bridges": 38, "oxygens_on_one_Si": 20, "O_O_bonds": 0}, "structure_from_the_learned_potentials": {"cell_angstrom": [10.5, 10.5, 29.0], "elements": "Si O Si O O O O Si Si Si O Si Si O O O O O Si O O O Si Si O O Si O O Si Si O Si O O O O O Si O O Si O O O O O Si Si O O O O Si Si O O O O O O Si Si O O O O Si O Si O O O Hf Hf O Hf Hf O Hf Hf O O O O O O O O O Hf Hf Hf O O O O O O O Hf Hf Hf Hf O O O O Hf O O O Hf O O Hf O O O O O Hf O O O O O Hf O O O O Hf O Hf Hf Hf Hf O O O O O Hf O O O O La La Mg O Mg Mg O O Mg O Mg Mg O", "tags": "11111001000011011001110101010110000100111000010100101100000111001011101122211121121121111122211112121112121211111212221211212212111211111211122111111111111111111", "positions_angstrom": [[6.275, 6.124, 9.79], [8.995, 10.003, 18.331], [1.833, 4.204, 10.814], [2.919, 1.278, 14.283], [5.329, 1.998, 10.229], [4.228, 0.771, 6.165], [3.615, 0.023, 8.52], [0.486, 6.698, 10.229], [8.544, 1.323, 6.281], [1.654, 8.799, 6.786], [7.317, 7.693, 6.262], [6.32, 3.353, 6.317], [8.441, 7.263, 11.898], [7.794, 2.875, 10.024], [10.498, 6.438, 8.707], [7.198, 6.636, 11.018], [9.79, 7.546, 10.953], [3.289, 8.769, 6.616], [4.272, 9.977, 7.135], [5.052, 10.115, 11.555], [5.64, 0.432, 14.444], [9.353, 7.251, 17.551], [1.027, 1.058, 5.997], [6.268, 3.039, 9.395], [3.034, 5.487, 8.182], [5.467, 9.775, 17.915], [7.544, 6.204, 6.905], [2.083, 7.248, 10.063], [8.376, 9.32, 8.146], [4.424, 1.378, 14.936], [8.432, 1.904, 11.154], [3.107, 3.1, 7.291], [0.102, 6.146, 7.127], [7.594, 2.522, 5.733], [7.888, 10.376, 5.865], [8.87, 6.354, 13.167], [9.104, 5.886, 6.598], [1.35, 9.315, 8.327], [10.086, 2.053, 13.638], [7.017, 0.122, 9.672], [0.64, 5.312, 11.066], [2.081, 4.222, 7.827], [1.308, 1.248, 7.602], [0.946, 4.78, 6.819], [2.177, 1.953, 5.218], [1.917, 3.035, 11.879], [8.712, 1.345, 7.926], [6.033, 0.663, 10.853], [7.343, 9.203, 6.866], [6.665, 4.953, 6.325], [9.405, 0.755, 10.339], [1.139, 9.95, 5.738], [7.208, 1.171, 11.942], [3.32, 6.204, 9.636], [8.544, 0.18, 9.05], [5.803, 9.532, 7.257], [6.145, 2.661, 7.796], [0.892, 7.412, 6.477], [7.179, 6.339, 8.484], [9.544, 2.613, 12.083], [1.502, 3.662, 9.269], [8.716, 2.392, 17.373], [2.012, 0.276, 8.714], [4.918, 3.121, 5.48], [3.244, 5.014, 10.726], [10.025, 1.533, 5.636], [1.915, 0.399, 10.313], [0.182, 6.575, 16.827], [5.875, 4.55, 9.772], [3.613, 2.255, 5.991], [4.805, 6.887, 9.722], [8.745, 2.078, 14.509], [2.03, 9.706, 21.933], [9.036, 8.035, 23.063], [0.297, 5.598, 21.454], [9.513, 9.704, 15.078], [9.036, 2.743, 20.924], [3.544, 5.325, 17.503], [9.045, 4.609, 21.96], [7.148, 5.652, 17.557], [5.302, 8.12, 19.39], [7.286, 6.79, 23.191], [5.525, 1.786, 18.87], [7.239, 1.04, 20.654], [5.534, 1.643, 22.637], [0.468, 9.073, 19.51], [3.492, 9.108, 19.32], [3.856, 3.666, 20.506], [2.865, 5.388, 13.568], [2.628, 4.02, 16.151], [3.777, 0.307, 22.47], [7.278, 0.307, 22.481], [5.533, 8.043, 23.056], [1.995, 1.906, 18.834], [3.848, 6.514, 19.402], [2.399, 8.668, 13.011], [2.249, 4.569, 18.714], [3.788, 9.229, 23.773], [7.186, 8.894, 19.685], [9.036, 1.639, 22.653], [0.294, 0.496, 18.629], [2.72, 3.549, 14.227], [3.617, 0.545, 18.442], [3.797, 5.602, 21.453], [0.249, 3.672, 20.437], [2.035, 1.643, 22.635], [7.569, 6.178, 19.44], [2.025, 7.136, 21.256], [7.146, 0.27, 18.768], [3.753, 1.068, 20.578], [7.272, 3.655, 20.478], [7.704, 6.297, 15.72], [2.069, 2.763, 20.759], [5.547, 4.615, 21.95], [1.662, 7.036, 17.372], [0.276, 0.305, 22.48], [5.527, 7.135, 21.25], [3.786, 6.788, 23.194], [0.576, 3.204, 14.235], [0.282, 9.225, 23.781], [8.078, 3.834, 16.992], [5.228, 8.375, 16.037], [7.276, 9.228, 23.782], [7.031, 9.025, 15.362], [2.046, 4.613, 21.952], [0.287, 6.784, 23.2], [5.441, 4.532, 17.58], [7.301, 5.599, 21.453], [0.229, 6.497, 19.631], [1.818, 10.339, 17.492], [4.041, 6.606, 15.944], [5.535, 9.708, 21.921], [3.323, 7.252, 14.1], [8.776, 2.041, 18.958], [8.641, 7.98, 14.728], [9.131, 8.041, 19.378], [5.541, 2.649, 20.824], [2.032, 8.038, 23.062], [0.381, 0.756, 13.161], [5.837, 7.245, 17.667], [0.209, 1.116, 20.609], [9.039, 7.132, 21.255], [9.03, 9.702, 21.936], [1.91, 7.678, 19.295], [7.473, 1.38, 16.897], [10.27, 2.031, 17.022], [0.012, 4.972, 16.768], [10.498, 7.073, 15.267], [1.406, 9.996, 15.028], [9.216, 4.682, 14.82], [0.811, 1.483, 11.396], [4.274, 1.321, 16.595], [6.078, 9.389, 13.219], [7.803, 0.412, 15.182], [3.427, 9.0, 15.546], [4.694, 2.973, 14.661], [5.697, 2.655, 17.077], [7.924, 8.583, 12.727], [1.199, 3.49, 17.497], [3.076, 9.688, 11.517], [5.171, 7.814, 13.892]]}, "structure_after_r2SCAN": {"cell_angstrom": [10.5, 10.5, 29.0], "elements": "Si O Si O O O O Si Si Si O Si Si O O O O O Si O O O Si Si O O Si O O Si Si O Si O O O O O Si O O Si O O O O O Si Si O O O O Si Si O O O O O O Si Si O O O O Si O Si O O O Hf Hf O Hf Hf O Hf Hf O O O O O O O O O Hf Hf Hf O O O O O O O Hf Hf Hf Hf O O O O Hf O O O Hf O O Hf O O O O O Hf O O O O O Hf O O O O Hf O Hf Hf Hf Hf O O O O O Hf O O O O La La Mg O Mg Mg O O Mg O Mg Mg O", "tags": "11111001000011011001110101010110000100111000010100101100000111001011101122211121121121111122211112121112121211111212221211212212111211111211122111111111111111111", "positions_angstrom": [[6.225, 6.13, 9.755], [8.662, 9.969, 18.018], [1.8, 4.232, 10.795], [2.927, 0.929, 13.628], [5.285, 2.008, 10.195], [4.228, 0.771, 6.165], [3.615, 0.023, 8.52], [0.464, 6.709, 10.228], [8.544, 1.323, 6.281], [1.654, 8.799, 6.786], [7.317, 7.693, 6.262], [6.32, 3.353, 6.317], [8.383, 7.283, 11.825], [7.752, 2.917, 9.984], [10.498, 6.438, 8.707], [7.135, 6.623, 10.989], [9.742, 7.556, 10.908], [3.289, 8.769, 6.616], [4.272, 9.977, 7.135], [4.992, 10.137, 11.493], [5.537, 0.291, 14.244], [9.285, 7.434, 17.105], [1.027, 1.058, 5.997], [6.22, 3.057, 9.383], [3.034, 5.487, 8.182], [5.142, 9.698, 17.606], [7.544, 6.204, 6.905], [2.044, 7.224, 10.044], [8.376, 9.32, 8.146], [4.225, 1.159, 14.586], [8.362, 1.94, 11.112], [3.107, 3.1, 7.291], [0.102, 6.146, 7.127], [7.594, 2.522, 5.733], [7.888, 10.376, 5.865], [8.774, 6.362, 13.089], [9.104, 5.886, 6.598], [1.35, 9.315, 8.327], [9.946, 1.977, 13.543], [7.01, 0.128, 9.662], [0.595, 5.314, 11.058], [2.081, 4.222, 7.827], [1.308, 1.248, 7.602], [0.946, 4.78, 6.819], [2.177, 1.953, 5.218], [1.844, 3.034, 11.841], [8.712, 1.345, 7.926], [5.987, 0.672, 10.816], [7.343, 9.203, 6.866], [6.665, 4.953, 6.325], [9.371, 0.79, 10.332], [1.139, 9.95, 5.738], [7.147, 1.218, 11.902], [3.291, 6.223, 9.629], [8.544, 0.18, 9.05], [5.803, 9.532, 7.257], [6.145, 2.661, 7.796], [0.892, 7.412, 6.477], [7.179, 6.339, 8.484], [9.467, 2.682, 12.022], [1.482, 3.669, 9.258], [8.405, 2.306, 17.07], [2.012, 0.276, 8.714], [4.918, 3.121, 5.48], [3.22, 5.015, 10.706], [10.025, 1.533, 5.636], [1.893, 0.499, 10.292], [0.085, 6.592, 16.519], [5.812, 4.564, 9.734], [3.613, 2.255, 5.991], [4.774, 6.901, 9.68], [8.563, 2.023, 14.34], [1.719, 9.734, 21.607], [8.725, 8.062, 22.737], [-0.014, 5.626, 21.128], [9.292, 9.714, 14.906], [8.726, 2.77, 20.606], [3.202, 5.291, 17.307], [8.735, 4.636, 21.634], [6.809, 5.494, 17.294], [5.008, 8.087, 19.094], [6.976, 6.817, 22.865], [5.161, 1.73, 18.488], [6.881, 1.052, 20.322], [5.224, 1.67, 22.311], [0.071, 9.087, 19.359], [3.236, 9.106, 19.154], [3.577, 3.689, 20.206], [2.639, 5.297, 13.392], [2.432, 3.924, 15.929], [3.466, 0.335, 22.144], [6.968, 0.334, 22.155], [5.223, 8.071, 22.73], [1.676, 1.806, 18.466], [3.527, 6.486, 19.109], [2.145, 8.667, 12.889], [1.938, 4.381, 18.49], [3.478, 9.257, 23.447], [6.875, 8.872, 19.385], [8.726, 1.666, 22.327], [-0.044, 0.443, 18.376], [2.551, 3.493, 14.0], [3.305, 0.461, 18.172], [3.486, 5.629, 21.127], [-0.084, 3.706, 20.099], [1.725, 1.67, 22.309], [7.38, 6.16, 19.075], [1.714, 7.163, 20.93], [6.816, 0.245, 18.461], [3.445, 1.101, 20.246], [6.953, 3.684, 20.126], [7.521, 6.186, 15.547], [1.765, 2.83, 20.338], [5.236, 4.643, 21.624], [1.555, 6.902, 17.178], [-0.035, 0.332, 22.154], [5.216, 7.162, 20.924], [3.476, 6.815, 22.868], [0.461, 3.067, 14.194], [-0.029, 9.252, 23.455], [7.858, 3.779, 16.694], [5.008, 8.256, 15.802], [6.965, 9.255, 23.456], [6.847, 8.881, 15.206], [1.735, 4.64, 21.626], [-0.024, 6.811, 22.874], [5.108, 4.427, 17.317], [6.991, 5.627, 21.127], [-0.066, 6.522, 19.281], [1.485, 10.073, 17.35], [3.832, 6.485, 15.696], [5.225, 9.735, 21.595], [3.069, 7.201, 13.895], [8.427, 1.995, 18.658], [8.532, 7.925, 14.692], [8.81, 8.007, 19.021], [5.234, 2.648, 20.492], [1.722, 8.066, 22.736], [0.214, 0.701, 12.996], [5.587, 7.146, 17.423], [-0.116, 1.16, 20.287], [8.729, 7.159, 20.929], [8.719, 9.73, 21.61], [1.579, 7.813, 19.021], [7.148, 1.33, 16.59], [9.969, 1.947, 16.756], [-0.188, 5.002, 16.43], [10.578, 7.2, 14.988], [1.153, 9.83, 14.847], [8.966, 4.572, 14.592], [0.676, 1.533, 11.264], [3.816, 1.112, 16.199], [5.966, 9.222, 13.027], [7.563, 0.324, 14.933], [3.191, 8.864, 15.348], [4.49, 2.787, 14.466], [5.205, 2.574, 16.67], [7.837, 8.597, 12.617], [0.912, 3.402, 17.159], [2.989, 10.177, 11.945], [4.926, 7.74, 13.661]]}, "run_times": ["melt and quench of 2 cells with the learned potential PET-MAD, 64 runs (161 atoms): 1,964 to 5,217 s each on 4 vCPUs (AMD EPYC, Intel Xeon).", "r²SCAN relaxation, 127 runs (161 atoms): 102 to 968 s each on 16 vCPUs (AMD EPYC, Intel Xeon).", "HSE06 single point, 4 runs (161 atoms): 380 to 702 s each on 16 vCPUs (AMD EPYC, Intel Xeon)."]}